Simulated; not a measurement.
{"formula": "SrMgIn", "space_group": "P-62m", "property": "magnetic moments under pressure", "method": {"name": "r²SCAN, from cells of slightly less and more volume with the shape and atoms relaxed, at 0 K", "program": "dft", "known_error": "In our tests of r²SCAN on three strongly magnetic metals, the net moment's fall with pressure was within 12% of the measured one in two of them, but three times too small in YFe₂, and in 29 crystals whose d ln m/d ln V was 1 or more, another meta-GGA found no magnetic order in half, and typically differed by a factor of two in the rest."}, "caution": "Some of these results are doubtful; see the notes after them.", "values": {"log_moment_slope_with_log_volume": null, "hydrostatic_bulk_modulus_GPa": null}, "structure": {"cell": {"a": 8.254, "c": 4.68}, "sites": [["Sr", "3f", 0.4173, 0, 0], ["Mg", "3g", 0.7609, 0, 0.5], ["In", "1a", 0, 0, 0], ["In", "2d", "1/3", "2/3", 0.5]], "relaxed_in": "r²SCAN", "starting_structure": "a calculated one from the Alexandria database"}, "ground_state": {"method": "r²SCAN", "program": "dft", "energy_above_hull_meV_per_atom": 36, "magnetic_order": "antiferromagnetic"}, "notes_on_the_results": {"notes": ["Under pressure the cell's shape doesn't follow smoothly, so the numbers that follow may be far off, and don't count as results. With 2% less and more volume (steps of 0.02 in ln V), and the shape and atoms relaxed, in the same magnetic order, the pressure changes by +0.69 and −0.64 GPa, which is a bulk modulus of 33.4 GPa. Each 1% of volume changes a by 0.39% and c by 0.21%. The integral of the spin density's size, which is 0.10 μB per atom, changes by +0.54% when squeezed and by −0.28% when stretched, so d ln m/d ln V is −0.20.", "The remaining notes are on the crystal's structure and ground state.", "The crystal lies 36 meV per atom above another structure of this formula, one built by analogy with a form of SrMgPt, in space group P4/nmm.", "Only some starts reach its moments, and DFT often gives such a metal moments that the real one lacks, so this one's may not be real."]}, "run_times": {"this_property": ["r²SCAN relaxation in a fixed cell, 8 runs (18 atoms, 180 k-points, spin-polarised): from 80 s to 2.9 min (both of those: 3 steps) on 16 vCPUs (Intel Xeon), summing to 16 min."]}}